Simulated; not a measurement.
{"formula": "PbPuV2O8", "space_group": "C2/m", "property": "magnetic ground state among collinear orders", "method": {"name": "r²SCAN+U (U = 1 eV on Pu and 1 eV on V)", "program": "dft", "known_error": "Our tests don't give its error for the magnetic order of a compound of Np or Pu, and it can choose the wrong order, or give one to a crystal that really has none."}, "notes": ["The moments are spins alone, and a site's is that within a sphere whose radius is about 0.4 of its atom's shortest bond.", "The values with spin–orbit coupling rest on a further run, with no atom moved and the spins started along c. All the others leave it out. A small change in an actinide's spin doesn't show that the coupling matters little.", "The moments on plutonium are the spins alone, without the orbital moment, which opposes the spin and is usually as large or larger. The real moments on plutonium, and their order, may be quite different, or they may vanish."], "caution": "Some of these results are doubtful; see the notes after them.", "values": {"magnetic_order": "ferromagnetic", "kind_of_order_is_decided_in_this_method": false, "net_moment_μB_per_formula_unit": 4.0, "magnetisation_T": 0.24, "site_moments_μB": {"Pu": 3.52}, "with_spin_orbit": {"sizes_of_spin_moments_μB": {"Pu": 3.35}, "net_spin_moment_μB_per_formula_unit": 3.84}, "without_it_on_the_same_k_points": {"sizes_of_spin_moments_μB": {"Pu": 3.52}, "net_spin_moment_μB_per_formula_unit": 4.0}, "list_of_orders": [{"order": "spins opposed in half of the Pu–Pu pairs at 5.27 Å and none at 7.66 Å", "energy_meV_per_magnetic_atom": -0.1}, {"order": "spins opposed in half of the Pu–Pu pairs at 5.27 Å and all at 7.66 Å", "energy_meV_per_magnetic_atom": 0.0}, {"order": "parallel spins", "energy_meV_per_magnetic_atom": 0}, {"order": "spins opposed in none of the Pu–Pu pairs at 5.27 Å and all at 7.66 Å", "energy_meV_per_magnetic_atom": 0.1}, {"order": "spins opposed in all of the Pu–Pu pairs at 5.27 Å and none at 7.66 Å", "energy_meV_per_magnetic_atom": 0.5}]}, "structure": {"cell": {"a": 8.76, "b": 5.85, "c": 7.658, "beta": 89.97}, "sites": [["Pb", "2a", 0, 0, 0], ["Pu", "2c", 0, 0, 0.5], ["V", "4i", 0.3699, 0, 0.26], ["O", "4i", 0.2437, 0, 0.4298], ["O", "4i", 0.2826, 0, 0.0697], ["O", "8j", 0.0212, 0.2495, 0.7225]], "relaxed_in": "r²SCAN+U (U = 1 eV on Pu and 1 eV on V)", "starting_structure": "a calculated one from the Alexandria database"}, "ground_state": {"method": "r²SCAN+U", "program": "dft", "energy_above_hull_meV_per_atom": 28}, "notes_on_the_results": {"notes": ["By their coarse meshes of k-points, the list's energies can be several meV off.", "The lowest orders that were compared lie within 1 meV per magnetic atom of each other, so in this method the crystal would order only below about 10 K, if at all, unless other pairs of spins couple more strongly.", "Another structure of this formula, one built by analogy with a form of PbThV₂O₈, in space group I-4m2, lies 15 meV per atom below the crystal.", "The magnetic order is undecided, since the lowest states are too close to rank with confidence. One of them has opposed spins and no net moment, and the values are for another.", "No state is clearly lower than this one, of those found from six collinear starts. The list's distances and energies, per Pu, are from rougher runs with fewer k-points, on the structure relaxed from parallel spins. With the full k-points, and relaxed only where that promised a gain, the best other state lies 0.1 meV per Pu lower. That is so slight that parallel spins are shown by convention. In the rougher runs, an opposed order at +0.6 meV per Pu has a gap in r²SCAN+U that is 0.19 eV wider than parallel spins'. The list leaves out further states, from +0.6 up.", "The electrons with a U may settle in several states, and this is the lowest that a search found in this cell."]}}